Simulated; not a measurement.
{"material": "amorphous Sb₅₇Ge₈S₃₅", "family": "selector and phase-change alloys", "design": {"base": "Sb", "second": "Ge", "second_percent": 8, "third": "S", "third_percent": 35, "fourth": null, "fourth_percent": 0}, "nominal_atomic_percent": {"Ge": 8.0, "S": 35.0, "Sb": 57.0}, "method": "One cell of this glass, which learned potentials quenched from the melt and DFT then relaxed. One cell's values scatter about the glass's. The melts were cooled under a load, which was chosen to bring six trial glasses near their measured densities. So fast a quench leaves more disorder than a real glass has, and the composition may really crystallise or unmix. The cells were relaxed in r²SCAN+rVV10 at one k-point, without spin, first by VASP and then more tightly by our DFT code, which moved this cell's atoms by up to 0.04 Å. The density, the neighbours, the spectrum and HSE06's levels are our DFT code's, of the cells as it left them. The moduli, the formation energy and any dielectric constant are VASP's, of the cells as VASP had left them. A cell counts as relaxed if no force is over 0.15 eV/Å. A learned potential proposes how the ions follow a strain or a field, and directions in which it slides are pinned. That can leave one cell's modulus a fifth too high. The moduli are Voigt's averages, an upper bound. Neighbours are counted within 0.4 Å of the sum of their covalent radii but not across four-membered rings, and their means are over the atoms. The mean bond length averages each kind of bond's median. The formation energy is from the elements' crystals and molecules, whose runs had their own cutoff and k-meshes, with no correction. The electrons' responses are plain r²SCAN's. The spectrum is our DFT code's, of independent electrons on a 2×2×2 mesh, with the empty bands raised by HSE06's shift. Tauc's line is fitted where α is 100,000 to 400,000 per cm. The index is at 1550 nm, from that spectrum alone. The index leaves out the defects' absorption, below the Tauc gap or under 0.25 eV in r²SCAN. A nearly gapless cell's index can be a fifth from the others'. In plain r²SCAN this cell's gap is 0.25 eV at Γ, but 0.09 eV on the spectrum's mesh, so a gap at Γ overstates its band gap.", "check_against_measurements": {"summary": "Against measurements on chalcogenide films and glasses, this method's mean error, and its root-mean-square error in a change, were: density 3% low and 4% (32 cases, and 1 with no value); Young's modulus 14% low and 20% (32 cases); index 7% high and 11% (18 cases); dielectric constant κ 4% high and 24% (8 cases, and 2 with no value); Tauc gap 22% low and 29% (27 cases). Over amorphous materials of all sorts, they were 1% high and 2% for 50 bond lengths, and 1% high and 13% for 53 coordination numbers. Between like materials the Tauc gap did no better than predicting no change. There were too few cases to judge dielectric constant κ. No formation energy or thermal conductivity was compared. The check didn't have our DFT code's relaxation, spectra and levels, so the errors with those are untested.", "properties": {"density": {"bar": "met", "least_change_taken_as_resolved": "10%"}, "Young's modulus": {"bar": "missed, with an error in a change of 20%, against a bar of 13% and 44% for predicting no change", "least_change_taken_as_resolved": "22%"}, "refractive index": {"bar": "missed, with an error in a change of 11%, against a bar of 3.5% and 22% for predicting no change", "least_change_taken_as_resolved": "13%"}, "mean bond length": {"bar": "missed, with an error in a change of 2.7% among films, against a bar of 2% and 22% for predicting no change", "least_change_taken_as_resolved": "4%"}, "mean coordination number": {"bar": "missed, with an error in a change of 13% (15% among films), against a bar of 10% and 69% for predicting no change", "least_change_taken_as_resolved": "17%"}}, "failed": {"Tauc gap, between like materials": "an error in a change of 29%, against a bar of 9% and 24% for predicting no change"}}, "atoms_in_the_cell": {"Ge": 8, "S": 34, "Sb": 56}, "density_g_per_cm3": 5.059, "youngs_modulus_gpa": null, "mean_coordination": 2.776, "mean_bond_length_angstrom": 2.649, "formation_energy_ev_per_atom": -0.062, "refractive_index": 4.303, "tauc_gap_ev": 0.53, "bulk_modulus_gpa": null, "shear_modulus_gpa": null, "hse06_gap_between_levels_at_gamma_ev": 0.387, "failures": ["It gave no response to a field. As VASP had left it, its gap in r²SCAN is under 0.25 eV, which is too narrow for a finite field."], "structure_from_the_learned_potential": {"cubic_cell_side_angstrom": 13.952, "positions_angstrom": {"Ge": [[12.043, 6.051, 10.37], [1.863, 9.2, 12.419], [3.813, 5.379, 1.752], [12.553, 13.374, 13.174], [8.906, 0.572, 7.747], [1.626, 1.961, 9.612], [6.186, 4.323, 9.8], [13.556, 2.78, 10.77]], "S": [[9.057, 2.8, 7.458], [13.785, 4.865, 9.701], [1.399, 7.035, 12.241], [8.522, 0.209, 9.945], [3.088, 1.373, 11.21], [13.851, 1.736, 6.522], [13.672, 13.814, 11.287], [5.727, 4.291, 1.531], [13.818, 13.454, 1.068], [13.629, 3.055, 12.935], [11.52, 2.144, 10.083], [10.724, 0.628, 13.462], [1.464, 9.14, 5.285], [11.133, 4.222, 4.73], [1.384, 10.161, 0.463], [4.52, 12.976, 0.058], [6.573, 11.549, 11.688], [12.637, 8.204, 10.024], [6.243, 6.765, 4.347], [10.993, 13.724, 7.31], [9.726, 10.357, 8.202], [11.496, 5.45, 12.427], [10.317, 5.574, 9.05], [6.956, 2.065, 12.57], [2.744, 5.818, 3.653], [2.359, 4.353, 0.431], [8.943, 10.258, 0.112], [4.024, 7.467, 0.988], [4.035, 9.632, 12.276], [12.356, 8.067, 0.221], [7.854, 5.793, 12.332], [13.033, 7.255, 3.962], [2.614, 12.193, 10.024], [12.128, 11.203, 12.798]], "Sb": [[10.689, 1.215, 3.726], [2.025, 13.308, 12.193], [11.368, 3.527, 8.051], [12.867, 10.276, 1.007], [9.494, 11.91, 5.048], [4.23, 5.084, 11.428], [4.85, 6.033, 6.263], [11.407, 11.975, 8.992], [9.301, 8.98, 10.303], [1.548, 7.336, 6.955], [7.948, 2.099, 3.092], [2.184, 12.509, 3.929], [7.055, 13.729, 5.987], [7.728, 13.697, 1.424], [9.339, 6.281, 2.06], [3.117, 8.652, 8.972], [0.521, 2.844, 2.903], [13.619, 0.495, 4.294], [11.997, 5.375, 2.749], [3.205, 2.526, 4.558], [12.713, 8.095, 7.524], [7.04, 6.207, 8.159], [6.936, 8.911, 0.671], [6.963, 8.756, 5.665], [9.617, 7.602, 6.199], [6.509, 8.668, 9.59], [10.967, 8.697, 3.842], [6.202, 13.273, 9.961], [8.004, 10.034, 3.406], [3.758, 9.948, 4.74], [1.93, 7.907, 2.308], [9.891, 7.208, 13.065], [4.859, 3.018, 13.427], [13.472, 10.864, 7.265], [2.781, 4.069, 8.558], [3.473, 0.05, 6.062], [6.553, 11.428, 7.723], [5.722, 7.585, 12.148], [3.73, 11.046, 7.359], [4.677, 10.743, 1.131], [11.653, 2.307, 1.215], [8.317, 3.616, 11.192], [9.054, 3.625, 0.894], [0.393, 6.238, 0.392], [12.297, 11.121, 4.642], [1.212, 3.902, 6.101], [1.179, 13.915, 7.882], [5.82, 3.391, 5.674], [1.464, 1.469, 0.591], [9.009, 11.433, 11.897], [8.744, 5.244, 4.765], [6.12, 12.183, 3.26], [3.777, 0.277, 2.129], [10.251, 12.707, 2.401], [5.131, 2.408, 8.26], [0.998, 10.275, 10.108]]}}, "structure_relaxed_by_dft": {"cubic_cell_side_angstrom": 14.072, "positions_angstrom": {"Ge": [[12.095, 6.147, 10.548], [1.921, 9.229, 12.509], [3.818, 5.379, 1.686], [12.747, 13.465, 13.318], [8.982, 0.613, 7.842], [1.566, 2.047, 9.644], [6.284, 4.335, 9.82], [13.652, 2.889, 10.859]], "S": [[9.192, 2.829, 7.554], [13.845, 4.99, 9.841], [1.373, 7.074, 12.355], [8.602, 0.175, 10.022], [3.104, 1.427, 11.168], [13.865, 1.875, 6.547], [13.804, 13.909, 11.383], [5.752, 4.322, 1.464], [14.059, 13.507, 1.048], [13.715, 3.126, 13.002], [11.654, 2.16, 10.106], [10.908, 0.588, 13.649], [1.348, 9.309, 5.324], [11.199, 4.383, 5.013], [1.45, 10.177, 0.427], [4.568, 13.082, 0.082], [6.608, 11.707, 11.77], [12.711, 8.3, 10.226], [6.252, 6.797, 4.328], [10.992, 13.68, 7.319], [9.8, 10.289, 8.446], [11.557, 5.486, 12.599], [10.358, 5.685, 9.228], [7.005, 2.104, 12.625], [2.792, 5.821, 3.626], [2.331, 4.367, 0.389], [9.004, 10.492, 0.197], [4.063, 7.493, 0.987], [4.098, 9.681, 12.339], [12.466, 8.117, 0.375], [7.913, 5.766, 12.503], [13.181, 7.224, 3.996], [2.632, 12.323, 10.03], [12.257, 11.308, 12.92]], "Sb": [[10.832, 1.318, 3.816], [2.069, 13.477, 12.165], [11.476, 3.657, 8.174], [13.055, 10.371, 0.987], [9.637, 11.949, 5.125], [4.314, 5.151, 11.441], [4.884, 6.127, 6.303], [11.45, 12.031, 9.112], [9.277, 9.014, 10.538], [1.513, 7.467, 6.98], [7.996, 2.047, 3.099], [2.241, 12.621, 3.821], [7.138, 13.935, 6.085], [7.929, 13.752, 1.439], [9.399, 6.128, 2.063], [3.142, 8.823, 8.948], [0.555, 2.773, 2.918], [13.695, 0.545, 4.34], [12.062, 5.304, 2.917], [3.255, 2.541, 4.545], [12.804, 8.175, 7.724], [7.149, 6.206, 8.141], [7.045, 9.066, 0.752], [7.04, 8.775, 5.645], [9.695, 7.71, 6.169], [6.568, 8.598, 9.624], [11.181, 8.747, 3.843], [6.284, 13.348, 9.95], [8.105, 10.065, 3.391], [3.624, 10.079, 4.717], [1.968, 7.913, 2.301], [9.88, 7.181, 13.206], [4.909, 3.085, 13.435], [13.54, 10.941, 7.424], [2.754, 4.168, 8.577], [3.334, 0.049, 6.084], [6.657, 11.552, 7.661], [5.698, 7.651, 12.243], [3.807, 11.187, 7.351], [4.789, 10.92, 1.276], [11.754, 2.342, 1.227], [8.423, 3.636, 11.274], [9.063, 3.49, 0.903], [0.376, 6.313, 0.393], [12.457, 11.166, 4.755], [1.263, 3.926, 6.072], [1.017, 0.063, 7.881], [5.789, 3.447, 5.755], [1.564, 1.455, 0.635], [9.032, 11.522, 12.032], [8.813, 5.319, 4.846], [6.313, 12.302, 3.314], [3.923, 0.311, 2.126], [10.437, 12.876, 2.545], [5.069, 2.454, 8.312], [1.039, 10.386, 10.226]]}}, "structure_as_vasp_had_left_it": {"cubic_cell_side_angstrom": 14.066, "positions_angstrom": {"Ge": [[12.093, 6.147, 10.551], [1.916, 9.237, 12.509], [3.814, 5.371, 1.683], [12.734, 13.467, 13.297], [8.98, 0.609, 7.826], [1.571, 2.042, 9.643], [6.288, 4.329, 9.824], [13.65, 2.878, 10.86]], "S": [[9.182, 2.834, 7.566], [13.846, 4.983, 9.847], [1.366, 7.079, 12.358], [8.6, 0.167, 10.01], [3.11, 1.424, 11.173], [13.861, 1.867, 6.548], [13.805, 13.905, 11.364], [5.75, 4.31, 1.466], [14.047, 13.52, 1.036], [13.707, 3.11, 13.015], [11.642, 2.159, 10.116], [10.887, 0.589, 13.626], [1.346, 9.291, 5.322], [11.203, 4.378, 5.029], [1.443, 10.184, 0.44], [4.567, 13.094, 0.081], [6.608, 11.697, 11.762], [12.713, 8.301, 10.22], [6.255, 6.78, 4.324], [11.0, 13.686, 7.31], [9.805, 10.294, 8.433], [11.553, 5.481, 12.603], [10.353, 5.682, 9.228], [7.0, 2.093, 12.619], [2.784, 5.815, 3.625], [2.324, 4.363, 0.376], [9.004, 10.481, 0.195], [4.059, 7.489, 0.983], [4.097, 9.69, 12.341], [12.458, 8.123, 0.392], [7.904, 5.774, 12.506], [13.179, 7.205, 3.987], [2.638, 12.32, 10.019], [12.257, 11.302, 12.896]], "Sb": [[10.814, 1.319, 3.824], [2.074, 13.462, 12.169], [11.476, 3.653, 8.175], [13.041, 10.393, 0.991], [9.641, 11.94, 5.112], [4.308, 5.151, 11.438], [4.878, 6.119, 6.299], [11.453, 12.036, 9.108], [9.294, 9.012, 10.532], [1.518, 7.447, 6.98], [7.974, 2.034, 3.084], [2.231, 12.623, 3.81], [7.126, 13.929, 6.061], [7.924, 13.736, 1.41], [9.355, 6.134, 2.072], [3.152, 8.807, 8.951], [0.538, 2.794, 2.923], [13.684, 0.543, 4.335], [12.034, 5.291, 2.914], [3.262, 2.539, 4.539], [12.794, 8.167, 7.714], [7.153, 6.198, 8.135], [7.038, 9.056, 0.749], [7.02, 8.764, 5.655], [9.694, 7.71, 6.186], [6.58, 8.605, 9.614], [11.174, 8.733, 3.84], [6.278, 13.34, 9.941], [8.103, 10.051, 3.397], [3.622, 10.066, 4.701], [1.968, 7.916, 2.313], [9.885, 7.185, 13.224], [4.902, 3.071, 13.432], [13.547, 10.94, 7.413], [2.761, 4.172, 8.583], [3.342, 0.042, 6.082], [6.659, 11.539, 7.646], [5.707, 7.657, 12.239], [3.801, 11.178, 7.342], [4.77, 10.915, 1.257], [11.747, 2.338, 1.226], [8.429, 3.64, 11.284], [9.05, 3.494, 0.892], [0.357, 6.327, 0.405], [12.469, 11.161, 4.732], [1.261, 3.924, 6.07], [1.019, 0.049, 7.884], [5.802, 3.436, 5.753], [1.559, 1.494, 0.622], [9.039, 11.53, 12.025], [8.811, 5.307, 4.869], [6.306, 12.297, 3.302], [3.929, 0.332, 2.134], [10.438, 12.87, 2.529], [5.073, 2.44, 8.319], [1.038, 10.384, 10.212]]}}, "notes_on_the_results": {"why_null": "Values of youngs_modulus_gpa, bulk_modulus_gpa and shear_modulus_gpa that aren't known to be sound are left out."}, "run_times": ["melt and quench on a learned NEP in LAMMPS, and an anneal on PET-MAD-S 1.6, 6 runs (98 to 102 atoms): 950 to 1,384 s each on 4 vCPUs (AMD EPYC).", "r²SCAN+rVV10 relaxation in our DFT code, 6 runs (98 to 102 atoms): 53 to 141 s each on 8 vCPUs (AMD EPYC).", "r²SCAN optical spectrum and HSE06 levels in our DFT code, 6 runs (98 to 102 atoms): 76 to 253 s each on 16 vCPUs (AMD EPYC, Intel Xeon)."]}